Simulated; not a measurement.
{"formula": "Hf2Rh3Zn", "space_group": "P-3m1", "property": "electric field gradients and quadrupole couplings", "method": {"name": "r²SCAN", "program": "dft", "known_error": "In our tests on 74 crystals, 83 quadrupole couplings of various elements lay typically 10% from the measured ones, and within 25% four times in five, though small ones can be far off."}, "notes": ["Spin–orbit coupling is left out, which can move the gradients at and beside Hf. In our tests it moved some heavy elements' by next to nothing, and Bi's in Bi₂Se₃ by over half."], "caution": "Some of these results are doubtful; see the notes after them.", "values": {"sites": null}, "structure": {"cell": {"a": 4.481, "c": 10.972}, "sites": [["Hf", "1a", 0, 0, 0], ["Hf", "1b", 0, 0, 0.5], ["Hf", "2d", "1/3", "2/3", 0.1832], ["Rh", "2c", 0, 0, 0.2498], ["Rh", "2d", "1/3", "2/3", 0.4219], ["Rh", "2d", "1/3", "2/3", 0.9201], ["Zn", "2d", "1/3", "2/3", 0.665]], "relaxed_in": "r²SCAN", "starting_structure": "a calculated one from the Alexandria database"}, "ground_state": {"method": "r²SCAN", "program": "dft", "energy_above_hull_meV_per_atom": 33, "magnetic_order": "none"}, "notes_on_the_results": {"notes": ["The gradients are for atoms at rest. Vzz is the tensor's principal value of largest size, in 10²¹ V/m², and η its asymmetry. C_Q is the size of eQVzz/h, for ⁶⁷Zn, which has spin 5/2 and Q = +122 mb (Stone, IAEA, INDC(NDS)-0833, 2021). A site's number counts its element's sites in the structure's order. None is given as a value, since a gradient at Zn didn't settle.", "The gradient at Zn didn't settle, since its Vzz of about +0.01 changes by 0.04 on a coarser mesh of k-points.", "Vzz at other sites: Hf1 +1.47, Hf2 +7.15, Hf3 −0.89, Rh1 +3.40, Rh2 +2.35, Rh3 −2.36.", "At another element's site that isn't called unsure, a coarser mesh of k-points may change the gradient by up to a quarter, or by 0.04 × 10²¹ V/m² where it is small."]}, "run_times": {"this_property": ["r²SCAN single point with electric field gradients (12 atoms, 1,125 k-points): 12 s on 16 vCPUs (AMD EPYC).", "r²SCAN single point with electric field gradients (12 atoms, 605 k-points): 43 s on 4 vCPUs (Intel Xeon).", "Together these used 6.1 vCPU-minutes."]}}